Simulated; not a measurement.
{"formula": "Au2AgSb", "space_group": "Pmmm", "property": "band gap", "method": {"name": "HSE06, without phonons or spin–orbit coupling, but for the values that name the coupling", "program": "dft", "known_error": "In our tests HSE06 closed several narrow gaps, of up to 0.3 eV, and an optical one of 0.75 eV. A zero can also be false where the real crystal has a lower symmetry."}, "values": {"band_gap_eV": 0.0, "band_gap_with_spin_orbit_eV": 0.0}, "structure": {"cell": {"a": 3.014, "b": 3.881, "c": 7.047}, "sites": [["Au", "2q", 0, 0, 0.2092], ["Ag", "1f", 0.5, 0.5, 0], ["Sb", "1g", 0, 0.5, 0.5]], "relaxed_in": "r²SCAN", "starting_structure": "a calculated one from the Alexandria database"}, "ground_state": {"method": "r²SCAN", "program": "dft", "energy_above_hull_meV_per_atom": 71, "band_gap_eV": 0.0, "band_gap_with_spin_orbit_eV": 0.0, "magnetic_order": "none"}, "notes_on_the_results": {"notes": ["When HSE06 is made self-consistent with spin–orbit coupling, there is still no gap."]}, "run_times": {"this_property": ["HSE06 single point with band energies (4 atoms, 216 k-points, bands at 10 k-points): 12 s on 16 vCPUs (AMD EPYC).", "r²SCAN+SOC single point with band energies (4 atoms, 336 k-points, with a search for the band edges over many further k-points): 10 s on 16 vCPUs (AMD EPYC).", "HSE06+SOC single point with band energies (4 atoms, 216 k-points, bands at 4 k-points): 98 s on 16 vCPUs (AMD EPYC).", "Together these used 32 vCPU-minutes."]}}